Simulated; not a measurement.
{"formula": "Tl2SiS3", "space_group": "P-1", "property": "spin–orbit splittings at the band edges", "method": {"name": "r²SCAN with spin–orbit coupling", "program": "dft", "known_error": "In our tests on 11 semiconductors with no atom heavier than tellurium, r²SCAN's split-off energies were typically 5% under the measured ones (in Carrier and Wei, arXiv:cond-mat/0403409), while its gaps are usually too narrow, and its spin splittings have had only one test against measurement (Sakano et al., arXiv:1205.3005)."}, "notes": ["The bands, and so the gap, were made self-consistent with spin–orbit coupling, with no atom moved.", "The crystal has an inversion, which with time reversal keeps every level twofold, so no band's spins are split.", "Coordinates of k are in the reciprocal axes of the conventional cell.", "The remaining notes are on the crystal's structure and ground state.", "The gap in r²SCAN+rVV10 is typically 20 to 30% too narrow, by our tests.", "With spin–orbit coupling a gap in r²SCAN+rVV10 is usually too narrow, so it needn't be nearer the real one than the gap without."], "caution": "The crystal's structure or ground state is in some doubt; see the notes after the results.", "structure": {"cell": {"a": 6.549, "b": 6.681, "c": 8.328, "alpha": 68.2, "beta": 90.86, "gamma": 68.52}, "sites": [["Tl", "2i", 0.0592, 0.1115, 0.1713], ["Tl", "2i", 0.3112, 0.2574, 0.6098], ["Si", "2i", 0.4538, 0.4318, 0.1789], ["S", "2i", 0.1277, 0.5076, 0.2269], ["S", "2i", 0.2996, 0.7474, 0.5977], ["S", "2i", 0.479, 0.7511, 0.9962]], "relaxed_in": "r²SCAN+rVV10", "starting_structure": "a calculated one from the Materials Project"}, "values": {"r²SCAN_gap_without_the_coupling_eV": 2.28, "r²SCAN_gap_with_the_coupling_eV": 2.14, "valence_top_at": "near k = (0.6, 0.42, 0.04)", "conduction_bottom_at": "near k = (−0.04, 0.42, 0.58)", "valence_spin_splitting_meV": 0, "valence_spin_splitting_coefficient_α_eV_Å": 0, "conduction_spin_splitting_meV": 0, "conduction_spin_splitting_coefficient_α_eV_Å": 0}, "measured": ["Measured: band gap 2.6 eV."], "ground_state": {"method": "r²SCAN+rVV10", "program": "dft", "energy_above_hull_meV_per_atom": 0, "magnetic_order": "none"}, "notes_on_the_results": {"notes": ["Without the coupling, neither edge is a threefold level that lies clear of the other bands, so no split-off energy is given.", "The remaining notes are on the crystal's structure and ground state.", "Learned potentials relaxed some other structures of this formula and put them higher, and DFT didn't calculate them, so one may still be lower."]}, "run_times": {"this_property": ["r²SCAN single point (12 atoms, 36 k-points): 9 s on 4 vCPUs (AMD EPYC).", "r²SCAN single point (12 atoms, 120 k-points): 8 s on 16 vCPUs (AMD EPYC).", "r²SCAN single point with band energies, 2 runs (12 atoms, 36 k-points): 6 s (bands at 53 k-points) and 10 s (bands at 102 k-points) on 16 vCPUs (AMD EPYC).", "r²SCAN single point with band energies, 2 runs (12 atoms, 36 k-points): 12 s (bands at 15 k-points) and 16 s (bands at 30 k-points) on 4 vCPUs (AMD EPYC).", "r²SCAN+SOC single point with band energies (12 atoms, 36 k-points, with a search for the band edges over many further k-points): 12 s on 16 vCPUs (AMD EPYC).", "Together these used 12 vCPU-minutes."]}}